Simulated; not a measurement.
{"formula": "ZrS2", "space_group": "P-3m1", "property": "point defect", "of": {"defect": "P on S's site"}, "method": {"name": "HSE06 supercell at one k-point, with the atoms held where r²SCAN+rVV10 left them after a search in PBEsol, and corrected for its size", "program": "VASP 6.6.1, with our DFT code for the band gap and the permittivities, and pydefect 0.10.1 for the correction"}, "notes": ["Charges from +3 to −1 were calculated, in a supercell of 54 atoms whose images lie 11.0 Å apart. There, at one mean-value k-point, away from Γ, VASP relaxed 17 defect structures with PBEsol, and then, with r²SCAN+rVV10, the best at each charge that the defect held. A relaxation stops, often at its first step in the second functional, once it is predicted to gain under 4 meV more in the first or 8 meV in the second, and that gain is counted. One that runs out of steps may have up to 50 meV left. The size correction (after Kumagai and Oba) uses a static permittivity of 6 to 43 by axis.", "The remaining notes are on the crystal's structure and ground state.", "A crystal with this formula and space group has been made, but this one began from another, predicted structure, and needn't have the same arrangement of atoms.", "The gap in r²SCAN+rVV10 is typically 20 to 30% too narrow, by our tests."], "caution": "Some of these results are doubtful; see the notes after them.", "values": {"host_band_gap_eV": 1.68, "stable_charges": [3, -1], "further_charges_may_be_stable": true, "transition_levels": [{"charges": "+3/-1", "above_valence_band_eV": 1.07, "below_conduction_band_eV": 0.61}]}, "structure": {"cell": {"a": 3.674, "c": 5.862}, "sites": [["Zr", "1a", 0, 0, 0], ["S", "2d", "1/3", "2/3", 0.2461]], "relaxed_in": "r²SCAN+rVV10", "starting_structure": "a guess, made by putting other elements into another crystal's structure, and relaxing or resizing it with learned potentials"}, "ground_state": {"method": "r²SCAN+rVV10", "program": "our DFT code", "energy_above_hull_meV_per_atom": 0, "magnetic_order": "none"}, "notes_on_the_results": {"notes": ["VASP then ran HSE06 on five of the defect's structures and on the perfect cell, with the atoms held. Those are the states that were stable in r²SCAN or might become so, and the hybrid hasn't tested any other charge. The valence-band top is the perfect cell's highest level, moved by r²SCAN's step from its k-point to the true top, and the gap of 1.7 eV is HSE06's by our DFT code.", "As the Fermi level rises through the gap, the defect's charge goes from +3 to −1. (+3/−1) lies 1.07 eV above the valence-band top and 0.61 eV below the conduction-band bottom. It takes more than one electron at once (negative U), and there the charge +2 lies 0.44 eV higher by a hydrogen-like estimate, +1 lies 0.97 eV higher by a hydrogen-like estimate and 0 lies 0.53 eV higher.", "Counting from the valence-band top, the study from r²SCAN+rVV10's energies, in the same gap, has (+3/−1) at 1.00 eV.", "At a charge of −1, it has 3 Zr at 2.54 Å, where S had 3 Zr at 2.57 Å. At a charge of +3, it has 2 S at 2.16 to 2.19 Å, where S had 3 Zr at 2.57 Å (of which 3 Zr are now 2.78 to 3.77 Å away), and lies 2.1 Å off the site, and one Zr atom has moved 2.6 Å away from the defect's site.", "No charge more positive than +3 was calculated, though it may reach one, so a level may be missing. At a charge of +3 it has moved so far that it is really an interstitial beside a vacancy. Only the nearest neighbours are listed, so longer bonds may be left out.", "The remaining notes are on the crystal's structure and ground state.", "The crystal's relaxation began in space group P-3m1 with 9 atoms in the primitive cell, and ended within 0.03 Å of a smaller cell in that group."], "on_the_method": {"known_error": "Only two deep acceptors' levels were checked, which were 0.06 and 0.13 eV deeper than measured."}}, "run_times": {"this_property": ["Our DFT code, r²SCAN single point, 2 runs (3 atoms): 3 s (144 k-points) and 4 s (700 k-points) on 4 vCPUs (AMD EPYC).", "Our DFT code, r²SCAN single point with band energies, 2 runs (3 atoms, 144 k-points): 4 s (bands at 41 k-points) and 6 s (bands at 127 k-points) on 4 vCPUs (AMD EPYC).", "Our DFT code, HSE06 single point with band energies (3 atoms, 288 k-points, bands at 3 k-points): 15 s on 16 vCPUs (Intel Xeon).", "Our DFT code, r²SCAN single point with band energies (3 atoms, 288 k-points, bands at 4 k-points): 4 s on 4 vCPUs (Intel Xeon).", "Our DFT code, r²SCAN DFPT Γ-point phonons, permittivity and Born charges with their ground state (3 atoms, 288 k-points, further k-points of its own for the field's response): 17 s on 4 vCPUs (Intel Xeon).", "pydefect, finite-size charge corrections, 24 runs: 2 to 4 s each on 4 vCPUs, summing to 58 s.", "Its runs, timed or not, include those on the perfect crystal, and the semilocal search for the defect's structures."]}}